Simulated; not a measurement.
{"formula": "Hf4SbAsP2", "space_group": "P-6m2", "property": "orbital make-up of the electronic states", "method": {"name": "r²SCAN, with Löwdin's projections of the states", "program": "our DFT code", "known_error": "In our tests on 61 crystals, our DFT code and VASP agreed within 0.05 eV on a centre and 1 point on a share nine times in ten, but another choice of orbitals often changes a share by 10 to 60% of itself, and typically moves a centre by 0.1 eV, or by 0.3 for an early metal's d and 0.7 for a metal's p."}, "notes": ["Our DFT code projects the states on free atoms' orbitals, made orthogonal by Löwdin's method, and our own script averages over energy, so counts and shares are approximate.", "A shell's centre is the mean energy of the middle 80% of its filled states, over all its element's atoms, and its marks are the means around their 10% and 90% points. Its count includes its share of the bonds, so a formally empty shell has one too.", "Energies are from the Fermi level, and states are counted down to −17 eV. A shell may have gaps between its marks, so its centre is a mean and needn't be a level. Weight in a distant band can pull a mark far out, and the centre too.", "Densities of states are of both spins, and are converged to about 5%, except beside narrow peaks and in dips. Those at the Fermi level are averaged over about 0.1 eV, so beside a steep edge they take in its tail.", "The rest of the states lies in shells that aren't named, such as most elements' outer s, or in no orbital, as between the atoms. Most metals' empty p shells aren't projected on, so their neighbours' counts and shares take in part of that weight.", "These states are calculated without spin–orbit coupling, which would split Hf 5d and Sb 5p."], "values": {"filled_shells": {"Hf 5d": {"electrons_per_atom": 3.2, "centre_eV": -3.34, "lower_mark_eV": null, "upper_mark_eV": -0.6}, "Sb 5s": {"electrons_per_atom": 1.5, "centre_eV": -10.07, "lower_mark_eV": -11.0, "upper_mark_eV": -7.5}, "Sb 5p": {"electrons_per_atom": 3.6, "centre_eV": -3.27, "lower_mark_eV": -5.6, "upper_mark_eV": -1.2}, "As 4s": {"electrons_per_atom": 1.5, "centre_eV": -11.61, "lower_mark_eV": -12.6, "upper_mark_eV": -9.8}, "As 4p": {"electrons_per_atom": 3.8, "centre_eV": -3.59, "lower_mark_eV": -5.7, "upper_mark_eV": -2.0}, "P 3p": {"electrons_per_atom": 3.7, "centre_eV": -4.6, "lower_mark_eV": -6.3, "upper_mark_eV": -3.1}}, "states_at_the_fermi_level_per_eV_per_atom": 0.21, "mean_states_per_eV_per_atom_in_ranges_from_the_fermi_level": {"−1.5 to 0 eV": 0.37, "−0.3 to 0 eV": 0.19, "0 to 0.3 eV": 0.22, "0 to 1.5 eV": 0.38}, "shares_at_the_fermi_level_percent": {"Hf 5d": 87, "P 3p": 3, "Sb 5p": 2, "As 4p": 2, "the rest": 6}, "states_at_the_fermi_level_per_eV_per_atom_of_its_element": {"Hf 5d": 0.36, "Sb 5s": 0.007, "Sb 5p": 0.037, "As 4s": 0.004, "As 4p": 0.028, "P 3p": 0.023}}, "structure": {"cell": {"a": 3.755, "c": 12.841}, "sites": [["Hf", "2g", 0, 0, 0.3661], ["Hf", "2h", "1/3", "2/3", 0.1521], ["Sb", "1a", 0, 0, 0], ["As", "1d", "1/3", "2/3", 0.5], ["P", "2i", "2/3", "1/3", 0.2581]], "relaxed_in": "r²SCAN", "starting_structure": "a calculated one from the Open Quantum Materials Database"}, "ground_state": {"method": "r²SCAN", "program": "our DFT code", "energy_above_hull_meV_per_atom": 4, "magnetic_order": "none"}, "notes_on_the_results": {"notes": ["Part of Hf 5d lies far down, among the s bands, which pull its lower mark down to −8.9 eV, so that isn't given as a value.", "Within 1.5 eV of the Fermi level the density of states, per eV and atom and averaged over about 0.1 eV, is highest (0.64) at the upper end of that range. Within 1.5 eV of the Fermi level it is lowest (0.17) at −0.10 eV."]}, "run_times": {"this_property": ["Our DFT code, r²SCAN single point with density of states (8 atoms, 363 k-points, 2,000-point k-mesh for the density of states): 68 s on 4 vCPUs (AMD EPYC)."]}}